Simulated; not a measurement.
{"formula": "LaPdAg", "space_group": "P-62m", "property": "orbital make-up of the electronic states", "method": {"name": "r²SCAN, with Löwdin's projections of the states", "program": "our DFT code", "known_error": "In our tests on 61 crystals, our DFT code and VASP agreed within 0.05 eV on a centre and 1 point on a share nine times in ten, but another choice of orbitals often changes a share by 10 to 60% of itself, and typically moves a centre by 0.1 eV, or by 0.3 for an early metal's d and 0.7 for a metal's p."}, "notes": ["Our DFT code projects the states on free atoms' orbitals, made orthogonal by Löwdin's method, and our own script averages over energy, so counts and shares are approximate.", "A shell's centre is the mean energy of the middle 80% of its filled states, over all its element's atoms, and its marks are the means around their 10% and 90% points. Its count includes its share of the bonds, so a formally empty shell has one too.", "Energies are from the Fermi level, and states are counted down to −12 eV, or −17 for La 5d. A shell may have gaps between its marks, so its centre is a mean and needn't be a level. Weight in a distant band can pull a mark far out, and the centre too.", "Densities of states are of both spins, and are converged to about 5%, except beside narrow peaks and in dips. Those at the Fermi level are averaged over about 0.1 eV, so beside a steep edge they take in its tail.", "The rest of the states lies in shells that aren't named, such as most elements' outer s, or in no orbital, as between the atoms. Most metals' empty p shells aren't projected on, so their neighbours' counts and shares take in part of that weight.", "The d shell of La is wide enough to take in part of the neighbours' states, so its weight in the filled states and at the Fermi level can be too high.", "The f shell of La is empty in the free atom, so its count is mixed in from other states, and its weight in the filled states and at the Fermi level depends much on the projection."], "caution": "The crystal's structure or ground state is in some doubt; see the notes after the results.", "values": {"filled_shells": {"La 5d": {"electrons_per_atom": 2.1, "centre_eV": -2.34, "lower_mark_eV": -4.9, "upper_mark_eV": -0.3}, "La 4f": {"electrons_per_atom": 0.2, "centre_eV": -2.43, "lower_mark_eV": -4.8, "upper_mark_eV": -0.3}, "Pd 4d": {"electrons_per_atom": 9.3, "centre_eV": -3.12, "lower_mark_eV": -4.5, "upper_mark_eV": -2.3}, "Ag 4d": {"electrons_per_atom": 9.8, "centre_eV": -4.99, "lower_mark_eV": -5.5, "upper_mark_eV": -3.6}}, "states_at_the_fermi_level_per_eV_per_atom": 0.53, "mean_states_per_eV_per_atom_in_ranges_from_the_fermi_level": {"−1.5 to 0 eV": 0.43, "−0.3 to 0 eV": 0.38, "0 to 0.3 eV": 0.68, "0 to 1.5 eV": 0.85}, "shares_at_the_fermi_level_percent": {"La 5d": 57, "Pd 4d": 6, "La 4f": 6, "Ag 4d": 2, "the rest": 29}, "states_at_the_fermi_level_per_eV_per_atom_of_its_element": {"La 5d": 0.9, "La 4f": 0.092, "Pd 4d": 0.1, "Ag 4d": 0.039}}, "structure": {"cell": {"a": 7.618, "c": 4.088}, "sites": [["La", "3f", 0.4001, 0, 0], ["Pd", "1a", 0, 0, 0], ["Pd", "2d", "1/3", "2/3", 0.5], ["Ag", "3g", 0.7519, 0, 0.5]], "relaxed_in": "r²SCAN", "starting_structure": "a calculated one from the Alexandria database"}, "ground_state": {"method": "r²SCAN", "program": "our DFT code", "energy_above_hull_meV_per_atom": 13, "magnetic_order": "none"}, "notes_on_the_results": {"notes": ["Within 1.5 eV of the Fermi level the density of states, per eV and atom and averaged over about 0.1 eV, is highest (1.35) at +1.30 eV. It stays above half of that from +0.53 to +1.48 eV. Within 1.5 eV of the Fermi level it is lowest (0.26) at the lower end of that range.", "The remaining notes are on the crystal's structure and ground state.", "The crystal lies 13 meV per atom above another structure of this formula, one built by analogy with a form of PrPdGa, in space group Pnma."]}, "run_times": {"this_property": ["Our DFT code, r²SCAN single point with density of states (9 atoms, 324 k-points, 1,600-point k-mesh for the density of states): 36 s on 16 vCPUs (AMD EPYC)."]}}